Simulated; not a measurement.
{"formula": "BaMg2MnTe4", "space_group": "Cmcm", "property": "magnetic ground state among collinear orders", "method": {"name": "r²SCAN+rVV10", "program": "dft", "known_error": "On insulators without a U in our tests, it told rightly whether a magnet has a net moment or is an antiferromagnet in 124 of 135, missed measured ordered moments by 0.4 μB on average, and gave an order to 9 of 22 that really have none. Its competing phases and elements may have used any of our builds. Put on one zero, their energies agreed within 0.13 meV per atom in nine of ten, but about one magnetic run in fifty ended in another state."}, "notes": ["The moments are spins alone, and a site's is that within a sphere whose radius is about 0.4 of its atom's shortest bond.", "A label such as Te3 counts that element's sites, in the structure's order.", "The values with spin–orbit coupling rest on a further run, with no atom moved and the spins started along c. All the others leave it out.", "Without a U, the gap in r²SCAN+rVV10 of a compound with moments on an open d shell can be several times too narrow.", "With spin–orbit coupling a gap in r²SCAN+rVV10 is usually too narrow, so it needn't be nearer the real one than the gap without."], "caution": "Some of these results are doubtful; see the notes after them.", "values": {"magnetic_order": "antiferromagnetic", "kind_of_order_is_decided_in_this_method": true, "net_moment_μB_per_formula_unit": 0.0, "site_moments_μB": {"Mn": [4.19, -4.19], "Te3": [0.03, -0.03]}, "with_spin_orbit": {"sizes_of_spin_moments_μB": {"Mn": 4.19}}, "without_it_on_the_same_k_points": {"sizes_of_spin_moments_μB": {"Mn": 4.19}}, "list_of_orders": [{"order": "the ground state's order (spins opposed in all of the Mn–Mn pairs at 4.41 Å, half at 7.69 Å and half at 8.28 Å)", "energy_meV_per_magnetic_atom": -57}, {"order": "spins opposed in none of the Mn–Mn pairs at 4.41 Å, all at 7.69 Å and all at 8.28 Å", "energy_meV_per_magnetic_atom": -12.5}, {"order": "spins opposed in none of the Mn–Mn pairs at 4.41 Å, all at 7.69 Å and half at 8.28 Å", "energy_meV_per_magnetic_atom": -9.4}, {"order": "spins opposed in none of the Mn–Mn pairs at 4.41 Å, none at 7.69 Å and all at 8.28 Å", "energy_meV_per_magnetic_atom": -9.1}, {"order": "parallel spins", "energy_meV_per_magnetic_atom": 0}]}, "structure": {"cell": {"a": 4.391, "b": 14.716, "c": 15.011}, "sites": [["Ba", "4c", 0, 0.1247, 0.25], ["Mg", "8f", 0, 0.3755, 0.055], ["Mn", "4c", 0, 0.8434, 0.25], ["Te", "4a", 0, 0, 0], ["Te", "4c", 0, 0.446, 0.25], ["Te", "8f", 0, 0.262, 0.6071]], "relaxed_in": "r²SCAN+rVV10", "starting_structure": "a calculated one from the Alexandria database"}, "ground_state": {"method": "r²SCAN+rVV10", "program": "dft", "energy_above_hull_meV_per_atom": 84}, "notes_on_the_results": {"notes": ["By their coarse meshes of k-points, the list's energies can be several meV off.", "Spins are opposed in all of the Mn–Mn pairs at 4.39 Å. The spins form (110) layers 1.3 to 2.9 Å apart, two up and two down.", "This is the lowest state found from seven collinear starts. The list's distances and energies, per Mn, are from rougher runs with fewer k-points, on the structure relaxed from parallel spins. With the two compared states relaxed and with the full k-points, this state lies 59 meV per Mn below parallel spins. The list leaves out further states, from −5.3 up.", "The ground state's band edges weren't searched for again with spin–orbit coupling, so its gap with that may be too wide."]}}